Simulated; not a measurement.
{"formula": "V3SBr6Cl", "space_group": "Cm", "property": "one free layer's structure and bands, and the energy to peel it off the crystal", "method": {"name": "r²SCAN+U+rVV10 (U = 1 eV on V), with HSE06 for the gap that is marked so", "program": "dft", "known_error": "Layers with moments or a Hubbard U are all but untested against measurement, and in our tests of r²SCAN+rVV10 on others its exfoliation energies lay within the wide scatter of measurements for three crystals and 35% under the one measurement for a fourth, the gaps of 11 monolayers were on average a fifth narrower than tunnelling spectra give on a substrate (which itself narrows them), and the ionisation energies of three dichalcogenides were within 0.15 eV of the usual values on a substrate, so that with the narrow gaps their affinities came out 0.4 to 0.6 eV too large, while wide-gap BN's ionisation energy was 1.5 eV too small. Those tests were all without HSE06."}, "notes": ["The layer is polar, so its ionisation energies and affinities are for its lower face and then its upper one, by the heights in its structure.", "The layer's gap and levels depend on the Hubbard U, and on the program: in our tests on three such layers, two programs' gaps differed by 0.03 to 0.5 eV.", "The layer's values leave out spin–orbit coupling.", "The free layer keeps the order of spins that it has within the crystal, and no other was tried.", "The shortest contact between the crystal's layers is Br–Br.", "The layer was relaxed with about 14 Å of vacuum between its images, keeping its symmetry, and wasn't tested for distortions or unstable vibrations. Its cell is converged to about 0.3% by its stress, with any steps made between relaxations in fixed cells.", "The space group and the ground state are the bulk crystal's, as are the sizes of the errors in the later notes, though their warnings about the method hold for the layer too.", "The remaining notes are on the crystal's structure and ground state.", "In our tests on five chlorides and bromides, the gap in r²SCAN with a U was up to 1.5 eV too narrow.", "r²SCAN+U+rVV10 can choose the wrong magnetic order, or give one to a crystal that really has none.", "With a U, an order of the d orbitals can distort a crystal far more than it really does."], "structure": {"free_layer": {"layer_group_in_its_standard_setting": "cm11", "cell": {"a": 7.19, "b": 12.705, "gamma": 90.0}, "columns": ["element", "x", "y", "height_Å", "moment_within_its_sphere_μB"], "atoms": [["V", 0.0, 0.1671, 0.066, 1.84], ["V", 0.5, 0.6671, 0.066, 1.84], ["V", 0.2388, 0.9217, 0.087, 1.79], ["V", 0.2612, 0.4217, 0.087, 1.79], ["V", 0.7388, 0.4217, 0.087, 1.79], ["V", 0.7612, 0.9217, 0.087, 1.79], ["S", 0.0, 0.0032, 1.31, -0.08], ["S", 0.5, 0.5032, 1.31, -0.08], ["Br", 0.0, 0.8406, -1.483, -0.03], ["Br", 0.5, 0.3406, -1.483, -0.03], ["Br", 0.2458, 0.0864, -1.419, -0.04], ["Br", 0.2542, 0.5864, -1.419, -0.04], ["Br", 0.7458, 0.5864, -1.419, -0.04], ["Br", 0.7542, 0.0864, -1.419, -0.04], ["Br", 0.2478, 0.2532, 1.48, -0.04], ["Br", 0.2521, 0.7532, 1.48, -0.04], ["Br", 0.7479, 0.7532, 1.48, -0.04], ["Br", 0.7521, 0.2532, 1.48, -0.04], ["Br", 0.0, 0.5009, 1.483, -0.04], ["Br", 0.5, 0.0009, 1.483, -0.04], ["Cl", 0.0, 0.3381, -1.26, 0.0], ["Cl", 0.5, 0.8381, -1.26, 0.0]], "relaxed_in": "r²SCAN+U+rVV10 (U = 1 eV on V)"}, "bulk_crystal": {"cell": {"a": 12.725, "b": 7.177, "c": 6.002, "beta": 90.33}, "sites": [["V", "2a", 0, 0, 0], ["V", "4b", 0.2456, 0.2382, 0.9963], ["S", "2a", 0.1634, 0, 0.7924], ["Br", "2a", 0.328, 0, 0.2564], ["Br", "2a", 0.6659, 0, 0.763], ["Br", "4b", 0.0816, 0.2459, 0.2467], ["Br", "4b", 0.4136, 0.2519, 0.7642], ["Cl", "2a", 0.8296, 0, 0.2197]], "relaxed_in": "r²SCAN+U+rVV10 (U = 1 eV on V)", "starting_structure": "a calculated one, made by putting other elements into a structure from the Materials Project or the Crystallography Open Database and relaxing it with the learned potential PET-OMat"}}, "values": {"exfoliation_energy_meV_per_Å2": 14.7, "exfoliation_energy_meV_per_atom": 61, "layer_band_gap_eV": 1.09, "layer_band_gap_hse06_eV": 2.19, "layer_ionisation_energy_eV": [6.53, 6.67], "layer_electron_affinity_eV": [5.44, 5.58], "layer_step_in_vacuum_level_eV": 0.14, "layer_magnetic_order": "ferromagnetic", "layer_net_moment_μB_per_formula_unit": 6.0, "layer_thickness_between_outermost_nuclei_Å": 2.97, "layer_strain_when_freed_percent": {"least": -0.2, "greatest": 0.2}, "layer_spacing_in_the_crystal_Å": 6.0, "shortest_contact_between_layers_Å": 3.7}, "ground_state": {"method": "r²SCAN+U+rVV10", "program": "dft", "energy_above_hull_meV_per_atom": 32, "magnetic_order": "ferromagnetic", "kind_of_order_is_decided_in_this_method": false}, "notes_on_the_results": {"notes": ["Whether the layer's gap is direct is left open, since its cell is nearly 2 copies of a smaller one.", "In HSE06, by the DFT code, at the same positions and without spin–orbit coupling or a dipole correction, the layer's gap is 2.19 eV. The crystal's gap in HSE06 is 2.10 eV.", "The cell given is the layer's magnetic one, with 2 times the area of its chemical cell.", "Its electrons with a Hubbard U keep the orbitals that they fill in the crystal.", "The remaining notes are on the crystal's structure and ground state.", "The crystal's relaxation began in space group P3m1 with 11 atoms in the primitive cell, and didn't keep that symmetry."]}, "run_times": {"this_property": ["r²SCAN+U+rVV10 single point, 12 runs (22 atoms, spin-polarised): from 24 s (40 k-points) to 74 s (8 k-points, cell with vacuum) on 16 vCPUs, summing to 10 min.", "r²SCAN+U+rVV10 relaxation in a fixed cell, 4 runs (22 atoms, 8 k-points, spin-polarised, cell with vacuum): from 53 s (5 steps) to 85 s (4 steps) on 16 vCPUs (Intel Xeon), summing to 4.8 min.", "r²SCAN+U+rVV10 single point with band energies, 2 runs (22 atoms, 8 k-points, spin-polarised, cell with vacuum): 95 s (bands at 12 k-points) and 1.9 min (bands at 32 k-points) on 16 vCPUs (Intel Xeon).", "HSE06 single point with band energies (22 atoms, 4 k-points, bands at 5 k-points, spin-polarised, cell with vacuum): 2.6 min on 32 vCPUs (Intel Xeon).", "HSE06 single point with band energies (11 atoms, 30 k-points, bands at 6 k-points, spin-polarised): 75 s on 16 vCPUs (Intel Xeon).", "Together these used 6.6 vCPU-hours."]}}